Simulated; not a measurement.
{"formula": "Cs3VCl6", "space_group": "P2_1/c", "property": "magnetic ground state among collinear orders", "method": {"name": "r²SCAN+U+rVV10 (U = 1 eV on V)", "program": "dft", "known_error": "On oxides and halides with a U in our tests, it told rightly whether a magnet has a net moment or is an antiferromagnet in 158 of 184, missed measured ordered moments by 0.3 μB on average, and gave an order to 10 of 11 that really have none. Its competing phases and elements may have used any of our builds. Put on one zero, their energies agreed within 0.13 meV per atom in nine of ten, but about one magnetic run in fifty ended in another state."}, "notes": ["The moments are spins alone, and a site's is that within a sphere whose radius is about 0.4 of its atom's shortest bond.", "In our tests on five chlorides and bromides, the gap in r²SCAN with a U was up to 1.5 eV too narrow."], "caution": "Some of these results are doubtful; see the notes after them.", "structure": {"cell": {"a": 7.534, "b": 8.071, "c": 13.462, "beta": 124.22}, "sites": [["Cs", "2a", 0, 0, 0], ["Cs", "4e", 0.2744, 0.0614, 0.7526], ["V", "2d", 0.5, 0, 0.5], ["Cl", "4e", 0.2233, 0.02, 0.2898], ["Cl", "4e", 0.2631, 0.6553, 0.0306], ["Cl", "4e", 0.3803, 0.2541, 0.537]], "relaxed_in": "r²SCAN+U+rVV10 (U = 1 eV on V)", "starting_structure": "a calculated one from the Alexandria database"}, "values": {"magnetic_order": "ferromagnetic", "kind_of_order_is_decided_in_this_method": false, "net_moment_μB_per_formula_unit": 2.0, "magnetisation_T": 0.069, "site_moments_μB": {"V": 1.76}, "list_of_orders": [{"order": "spins opposed in all of the V–V pairs at 7.53 Å and none at 7.83 Å", "energy_meV_per_magnetic_atom": -0.1}, {"order": "spins opposed in all of the V–V pairs at 7.53 Å and all at 7.83 Å", "energy_meV_per_magnetic_atom": 0.0}, {"order": "spins opposed in none of the V–V pairs at 7.53 Å and all at 7.83 Å", "energy_meV_per_magnetic_atom": 0.0}, {"order": "spins opposed in all of the V–V pairs at 7.53 Å and half at 7.83 Å", "energy_meV_per_magnetic_atom": 0.0}, {"order": "parallel spins", "energy_meV_per_magnetic_atom": 0}]}, "ground_state": {"method": "r²SCAN+U+rVV10", "program": "dft", "energy_above_hull_meV_per_atom": 38}, "notes_on_the_results": {"notes": ["By their coarse meshes of k-points, the list's energies can be several meV off.", "The crystal lies 38 meV per atom above another structure of this formula, one built by analogy with a form of Cs₃ErCl₆, in space group C2/c.", "The magnetic order is undecided, since the lowest states are too close to rank with confidence. One of them has opposed spins and no net moment, and the values are for another. The spins lie 7.5 Å or more apart and hardly couple, so they would be paramagnetic at all but the lowest temperatures.", "This is the lowest state found from seven collinear starts. The list's distances and energies, per V, are from rougher runs with fewer k-points, on the structure relaxed from parallel spins. The differences below zero are too small for those runs to tell, and the lowest had no final run. In the rougher runs, an opposed order at −0.1 meV per V has a gap in r²SCAN+U+rVV10 that is 0.05 eV wider than parallel spins'. The list leaves out further states, from 0.0 up.", "The electrons with a U may settle in several states, and this is the lowest that a search found in this cell."]}}